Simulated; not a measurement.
{"film": "amorphous In–Ga oxide (In:Ga = 1:1)", "defect": "an oxygen vacancy", "method": "Plane-wave PAW DFT in VASP 6.6.1, with the potentials In_d, Ga_d_GW, Zn, O and H, at 450 eV, in a periodic amorphous cell of about 72 metal atoms, made self-consistent at the one k-point (¼, ¼, ¼). Each run begins with a rough one in PBEsol, which in a charged cell gives a BRMIX warning, as it starts from neutral atoms. Every run is a single point at a structure that r²SCAN relaxed in our DFT code, in a cell that a learned potential had quenched. A defect's structure is a minimum from a search about one site. It needn't be the lowest there, nor its charge the stable one. The cell has one defect for about 100 O, and a uniform background cancels any charge. Its O are matched to the perfect film's by the least movement, which also names any vacant site, and a distance from the defect is from the nearest of that site and its H. r²SCAN and LAK are meta-GGAs, and HSE06 is a screened hybrid. A shift is a core electron's binding energy, as XPS sees it, less its element's mean in the perfect cell. An initial-state shift has no hole, and is that of the depth of r²SCAN's 1s level, for the metals too. A shift with the hole comes from the cost in total energy of taking an electron from one atom's O 1s, In 3d, Ga 2p or Zn 2p shell and out of the cell, while the valence electrons relax, without spin, and the atoms and the other core electrons are held. That cost less the 1s level's depth is set against its mean over eight O, or two atoms of that metal, drawn at random from the perfect cell, and the difference is added to the initial-state shift. A defect's cell is aligned with the perfect one on the levels of the half of the atoms that lie furthest from the defect. The atoms described are any hydroxyl's O, the nearest metal to any H on metal and, where electrons are trapped, the nearby metal or pair of metals whose spheres gain most s electrons in r²SCAN. Beside an H, those must also match the metals that hold the electrons in our DFT code. If that leaves no O or no metal, the most changed one is added, which is that within 4 Å whose 1s level the defect moves most, up or down. In, Ga and Zn count as bonded to O within 2.65, 2.35 and 2.5 Å, and to H within 2.45, 2.2 and 2.25, and H to O within 1.3.", "film's_making": "The film is modelled by 8 cubic, periodic and stoichiometric cells of 180 atoms, with no surface and no hydrogen of their own. A learned potential cooled each from a melt, at 10 K/ps from 1,900 to 700 K, at no pressure. r²SCAN relaxed the cells to zero pressure, though a cube keeps a shear stress of about 1 GPa, and aged them: it put a vacancy (neutral, and +2) or a proton at each O, or a hydride beside each metal atom, relaxed, undid that and relaxed again, and kept any form that was over 0.04 eV lower with no O–O or metal–metal bond. A wider search can still find lower ones. A sputtered or ALD film isn't made so, and its structure may differ.", "known_errors": "An initial-state shift can have the wrong sign beside a defect: in our first 450 or so defects, r²SCAN's hole added 0.4 to 1.0 eV at a hydroxyl, and took 0.3 to 1.0 eV from a metal with trapped electrons, 0.2 ± 0.1 from a hydride's metal and 0.1 ± 0.2 from an O beside a vacancy. Beside a charged defect that was alone, with no free carriers, the shifts would be roughly 0.2 eV higher for each positive charge and lower for each negative one, which can be 100% of them, and that isn't added. The few drawn atoms leave the zero of the shifts with a hole unsure by about 0.04 eV, or 8% of a shift of 0.5 eV. In five defects' cells, a cutoff of 600 eV or four k-points moved r²SCAN's shifts by at most 0.01 eV, or 2% of their mean size. Between gases, such shifts were within about 5% of those of PySCF with all electrons, though each metal had only two or three gases. No larger cell was tried, and no second code has repeated a film.", "lab_check": "Against hydroxyls' measured O 1s shifts in eight crystalline hydroxides and oxyhydroxides, r²SCAN's were 14% (0.16 eV) off on average, mostly too small, which passes our bar of 25%. LAK's and HSE06's were 12% off. In amorphous InGaZnO₄, ZnGa₂O₄ and ZnAl₂O₄, seven separations of O 1s from a metal's line, less the same in that metal's own oxide, were 92% (0.23 eV) off in r²SCAN, which misses that bar, though the sources themselves scatter by 0.1 to 0.3 eV. The shifts of metal–metal bonds in GaSe and InSe had the right sign and were 33% too small, but are too few for a test. No shift at a vacancy or a hydride was checked.", "series": "XPS shifts: oxygen vacancies in amorphous In–Ga oxide (In:Ga = 1:1)", "cell": {"name": "cell 1, site 163", "atoms_with_no_defect": "In36 Ga36 O108", "side_Å": 13.14, "film's_density_g/cm³": 6.02}, "charge": "+2", "metals_about_the_vacant_site_in_the_perfect_film": "InGa2", "atoms_within_4_Å_of_the_defect_or_described_below,_by_their_numbers_in_this_cell,_xyz_in_Å": "the vacant site: 0.00 0.00 0.00; O 109: 0.01 -0.53 1.35; O 132: -0.28 1.43 -0.41; Ga 48: 0.98 1.00 0.94; Ga 53: -1.69 -0.22 0.67; In 27: -0.30 -0.10 -2.04; O 89: -2.14 -0.44 -1.15; O 94: 2.67 0.74 0.30; O 99: 1.66 0.23 -2.47; Ga 46: 0.93 -2.09 1.96; O 126: 0.16 -2.21 -2.05; O 110: -2.31 1.39 1.39; Ga 67: -1.75 2.63 -0.01; O 165: 0.90 2.16 2.34; O 96: -0.42 -3.10 1.08; O 166: -2.93 -1.57 0.96; In 12: 3.41 -0.27 -1.44; O 150: 2.21 -0.69 2.95; O 100: 2.58 -2.63 1.29; In 14: -0.41 -3.80 -0.82; O 88: -1.11 1.07 -3.62", "about_this_form": ["A wider search in r²SCAN has since found a lower form at this site and charge."], "atoms": [{"line": "O 1s of atom 88", "is": "the most changed O within 4 Å", "neighbours_(and_how_many_O_each_metal_has)": "Ga at 1.83 Å (4 O), Ga at 1.92 Å (4 O), In at 2.12 Å (5 O)", "from_the_defect_Å": 3.94, "in_the_perfect_film": "Ga at 1.88 Å (5 O), Ga at 1.89 Å (4 O), In at 2.17 Å (5 O)", "moved_from_there_Å": 0.31, "initial-state_shift_in_r²SCAN_eV": 0.33, "of_which_the_change_from_the_perfect_film_eV": 0.46, "shift_with_the_hole_eV": {"r²SCAN": 0.55, "LAK": 0.57, "HSE06": 0.55}}, {"line": "Ga 2p of atom 46", "is": "the most changed metal within 4 Å", "neighbours": "O at 1.86, 1.86, 1.90, 1.91 and 2.13 Å; nearest metal In at 2.99 Å", "from_the_defect_Å": 3.01, "in_the_perfect_film": "O at 1.88, 1.89, 1.90, 2.02 and 2.07 Å; nearest metal In at 2.88 Å", "moved_from_there_Å": 0.16, "initial-state_shift_in_r²SCAN_eV": -0.67, "of_which_the_change_from_the_perfect_film_eV": -0.39, "shift_with_the_hole_eV": {"r²SCAN": -0.69, "LAK": -0.7, "HSE06": -0.71}}], "other_atoms_within_4_Å": {"columns": "the atom (and its neighbours), its distance from the defect in Å, its initial-state shift in r²SCAN, and the change in that from the perfect film, in eV", "rows": ["O 109 (Ga3) 1.45 0.17 0.23", "O 132 (InGa2, was Ga3) 1.52 -0.07 -0.44", "Ga 48 (4 O) 1.69 -0.22 -0.23", "Ga 53 (4 O) 1.83 -0.09 -0.08", "In 27 (5 O) 2.07 -0.12 0.07", "O 89 (InGa2) 2.47 -0.35 0.00", "O 94 (InGa2) 2.78 0.10 0.07", "O 99 (In2Ga) 2.99 -0.43 0.01", "O 126 (In2Ga) 3.02 -0.09 -0.18", "O 110 (Ga3) 3.03 0.18 -0.29", "Ga 67 (5 O) 3.16 0.05 -0.18", "O 165 (InGa2) 3.31 0.12 0.03", "O 96 (In2Ga) 3.31 -0.55 -0.43", "O 166 (InGa2) 3.46 -0.02 -0.43", "In 12 (5 O) 3.71 -0.10 -0.15", "O 150 (In2Ga) 3.74 -0.90 -0.29", "O 100 (In2Ga) 3.90 -0.46 0.07", "In 14 (6 O) 3.91 -0.24 -0.36"]}, "initial-state_shifts_in_r²SCAN_of_the_cell's_107_O": {"mean_change_from_the_perfect_film_of_the_13_within_4_Å_eV": -0.09, "greatest_eV": {"here": 0.92, "at_the_same_sites_in_the_perfect_film": 0.97}, "number_over_+0.8_eV": {"here": 2, "at_the_same_sites_in_the_perfect_film": 2}}, "rough_addition_to_the_shifts_beside_the_defect_if_it_were_alone,_with_no_background_or_free_carriers,_as_a_point_charge_in_the_film's_calculated_static_permittivity_eV": 0.39, "mean_seconds_for_one_hole_on_16_vCPUs,_with_the_last_two_starting_from_r²SCAN's_orbitals": {"the start in PBEsol": 260, "r²SCAN": 396, "LAK": 509, "HSE06": 2438}, "run_times": ["r²SCAN ground state, with core levels and field gradients, in VASP, 2 runs (179 to 180 atoms): 832 to 847 s each on 16 vCPUs (AMD EPYC).", "single points with a core hole in r²SCAN, then LAK, then HSE06, in VASP, 2 runs (179 atoms): 3,059 to 4,153 s each on 16 vCPUs (AMD EPYC, Intel Xeon).", "LAK ground state, with core levels and field gradients, in VASP (179 atoms): 921 s on 16 vCPUs (AMD EPYC).", "HSE06 ground state, with core levels and field gradients, in VASP (179 atoms): 3,050 s on 16 vCPUs (AMD EPYC)."]}